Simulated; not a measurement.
{"formula": "Rb2CuVBr6", "space_group": "P-3m1", "property": "relaxed structure and formation energy", "method": {"name": "r²SCAN+U+rVV10 (U = 1 eV on V)", "program": "dft", "known_error": "On oxides and halides with a U in our tests, it missed measured formation enthalpies by 0.03 eV per atom and volumes by 2% on average. Its competing phases and elements may have used any of our builds. Put on one zero, their energies agreed within 0.13 meV per atom in nine of ten, but about one magnetic run in fifty ended in another state."}, "notes": ["A learned potential took the relaxation's first steps, and DFT finished it. No distortion of lower symmetry was looked for, except any that an order of spins or orbitals brings, so the crystal may be unstable against one.", "The hull is built from a list of measured and predicted phases of these elements, in the same method. Most of those were relaxed by a learned potential and then loosely by DFT, which in a few left the potential's cell as it was.", "The energies of the metals with a U, and of O₂, F₂ and Cl₂, each have a shift that is fitted to measured formation enthalpies.", "The formation energy is relative to bcc Rb, fcc Cu, V's fitted energy and solid Br₂.", "Our list of phases has no other structure of this formula, so none was compared.", "r²SCAN binds monovalent Cu in halides too weakly against divalent Cu and the metal, by 0.3 to 0.5 eV for each Cu atom in our tests against measurement. So it makes the real CuCl, CuBr and CuI unstable, and halides with less Cu too stable.", "r²SCAN+U+rVV10 can choose the wrong magnetic order, or give one to a crystal that really has none."], "caution": "Some of these results are doubtful; see the notes after them.", "values": {"formation_energy_eV_per_atom": -1.312, "energy_above_hull_meV_per_atom": 7, "band_gap_eV": 0.0, "states_at_fermi_level_per_eV_per_atom": 0.14, "unenhanced_sommerfeld_coefficient_mJ_per_K2_per_mol_of_atoms": 0.34, "density_g_per_cm3": 4.46, "volume_Å3_per_atom": 28.51, "magnetic_order": "ferromagnetic", "kind_of_order_is_decided_in_this_method": false, "net_moment_μB_per_formula_unit": 2.0, "dimensions_of_bonding": 3, "is_polar": false, "nearest_neighbours_Å": {"V–Br": 2.56, "Cu–Br": 2.63, "Rb–Br": 3.68}, "neighbours": {"Rb": "12 Br (9 at 3.68 and 3 at 3.76 Å) [RbBr₁₂ anticuboctahedron]", "Cu": "6 Br at 2.63 Å and 2 V at 3.04 Å [CuBr₆ octahedron]", "V": "6 Br at 2.56 Å and 2 Cu at 3.04 Å [VBr₆ octahedron]", "Br": "1 V at 2.56 Å, 1 Cu at 2.63 Å (V–Br–Cu 72°) and 4 Rb (3 at 3.68 and 1 at 3.76 Å)"}, "lowest_mixture_of_other_formulas": [{"formula": "Rb3V2Br9", "space_group": "P6_3/mmc", "share_of_atoms": 0.7, "formation_energy_eV_per_atom": -1.499, "structure_is_from": "the Materials Project"}, {"formula": "Rb2CuBr3", "space_group": "Pnma", "share_of_atoms": 0.15, "formation_energy_eV_per_atom": -1.446, "structure_is_from": "the Materials Project"}, {"formula": "Cu3Br4", "space_group": "P-43m", "share_of_atoms": 0.131, "formation_energy_eV_per_atom": -0.405, "structure_is_from": "OQMD"}, {"formula": "Cu", "share_of_atoms": 0.019}], "energy_above_that_mixture_meV_per_atom": 7}, "structure": {"cell": {"a": 7.356, "c": 6.083}, "sites": [["Rb", "2d", "1/3", "2/3", 0.2493], ["Cu", "1a", 0, 0, 0], ["V", "1b", 0, 0, 0.5], ["Br", "6i", 0.1653, 0.8347, 0.7404]], "relaxed_in": "r²SCAN+U+rVV10 (U = 1 eV on V)", "before_relaxation": {"source": "a calculated one, made by putting other elements into a structure from the Materials Project or the Crystallography Open Database and relaxing it with the learned potential PET-OMat", "space_group": "P-3m1", "cell": {"a": 7.507, "c": 6.367}, "sites": [["Rb", "2d", "1/3", "2/3", 0.267], ["Cu", "1a", 0, 0, 0], ["V", "1b", 0, 0, 0.5], ["Br", "6i", 0.1601, 0.8399, 0.7381]]}}, "notes_on_the_results": {"notes": ["The states at the Fermi level are averaged over about 0.1 eV. Its bands overlap so little that this average may be what gives it most of them, so they and the Sommerfeld coefficient are only rough.", "Through its 6 Br, Cu shares faces with 2 V. Through its 6 Br, V shares faces with 2 Cu. That count leaves out Rb.", "The magnetic order is undecided, since the lowest states are too close to rank with confidence.", "The V ions lie on a symmetry axis and, by a rough count from the net moment, may have their d level partly filled. Uniform strains that split it led to no clearly lower state, but no run started from a Jahn–Teller distortion that alternates from ion to ion. So r²SCAN+U+rVV10 could have missed a gap that needs such a distortion, or an order of the orbitals or charges.", "Occupations of the d shells' natural orbitals, out of 1 for each spin, with U = 1 eV on V: V, majority 0.99 × 2, 0.30 × 2, 0.24 and minority 0.23 × 2, 0.10, 0.06 × 2.", "The electrons with a U may settle in several states, and this is the lowest that a search found in this cell.", "Any gap is under 0.05 eV, as the valence and conduction bands touch or nearly do. They are at most 0.04 eV apart.", "The crystal comes out as a metal with its U, which suits insulators: a U favours moments, and an order of charges or orbitals that would open a gap can be missed."]}, "run_times": {"relaxation_and_ground_state": ["r²SCAN+U+rVV10 single point (10 atoms, 36 k-points, spin-polarised): 4.0 min on 4 vCPUs (Intel Xeon).", "r²SCAN+U+rVV10 search for the lowest filling of the orbitals, 2 runs (10 atoms, 9 k-points, spin-polarised, light settings): 26 s to 12 min each on 4 vCPUs (Intel Xeon).", "r²SCAN+U+rVV10 single point, 10 runs (10 atoms): from 10 s (3×3×3 k-mesh, spin-polarised, light settings) to 52 s (36 k-points, spin-polarised) on 4 vCPUs (Intel Xeon), summing to 4.3 min.", "r²SCAN+U+rVV10 single point, 12 runs (spin-polarised): from 8 s (10 atoms, 80 k-points, light settings) to 74 s (20 atoms, 192 k-points) on 16 vCPUs, summing to 3.8 min.", "r²SCAN+U+rVV10 relaxation (10 atoms, 150 k-points, spin-polarised, 6 steps): 16 s on 16 vCPUs (Intel Xeon).", "r²SCAN+U+rVV10 single point with band energies, 3 runs (10 atoms, 384 k-points, spin-polarised): from 23 s (bands at 21 k-points) to 29 s (bands at 24 k-points) on 16 vCPUs (Intel Xeon), summing to 81 s.", "Together these used 2.8 vCPU-hours."]}}